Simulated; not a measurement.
{"formula": "BaPbO3", "space_group": "Imma", "property": "infrared spectrum", "method": {"name": "r²SCAN, from the harmonic vibrations at Γ and the Born charges", "program": "dft", "known_error": "In our tests of r²SCAN on 200 measured infrared and Raman lines of 41 crystals, half of the frequencies were within 1.6% and nine in ten within 7%, soft ones worst, but no intensity was compared with a measurement."}, "notes": ["By symmetry, the optical modes are 3Ag + 2B1g + 3B2g + 4B3g, seen in Raman spectra alone; 5B1u + 4B2u + 4B3u, seen in infrared spectra alone; and 2Au, seen in neither.", "Only a few kinds of bond are examined in naming a mode's motion, so it may also stretch others.", "The lines are at their harmonic, transverse frequencies. Stability away from Γ wasn't calculated. Intensities are areas, averaged over directions and for a mole of the formula as it's written. A relative one has the largest as 100, and is null where symmetry forbids the line. Brackets give the direction of the field that is absorbed. Only the main shares of the kinetic energy are given.", "The values leave out spin–orbit coupling."], "caution": "Some of these results are doubtful; see the notes after them.", "values": {"infrared_active_lines": 13, "strongest_line_cm-1": null}, "structure": {"cell": {"a": 6.047, "b": 8.537, "c": 6.118}, "sites": [["Ba", "4e", 0, 0.25, 0.4953], ["Pb", "4a", 0, 0, 0], ["O", "4e", 0, 0.25, 0.9352], ["O", "8g", 0.25, 0.036, 0.25]], "relaxed_in": "r²SCAN", "starting_structure": "a measured one from the Crystallography Open Database"}, "ground_state": {"method": "r²SCAN", "program": "dft", "energy_above_hull_meV_per_atom": 0, "magnetic_order": "none"}, "notes_on_the_results": {"notes": ["In r²SCAN the least direct gap is only 0.29 eV, under our limit of 0.3 eV, below which the response to a field may not be converged. So the spectrum's numbers are only as calculated, and none but the number of lines counts as a value.", "The second strongest line, at 524 cm⁻¹, is 82% as strong as the strongest, so a small error could make them change places.", "The Born charges, as means over directions and each element's atoms, are 2.70 for Ba, 4.81 for Pb and −2.50 for O. A line's dipole needn't follow from the mean Born charges, since their principal values run from −3.81 to −1.73 for O.", "The remaining notes are on the crystal's structure and ground state.", "In r²SCAN, a gap as narrow as this crystal's is often half the real one, or less."]}, "run_times": {"this_property": ["r²SCAN DFPT Γ-point phonons, permittivity and Born charges with their ground state (10 atoms, 6×6×6 k-mesh, further k-points of its own for the field's response): 62 s on 16 vCPUs (AMD EPYC)."]}}